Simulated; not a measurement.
{"step": "Ru(chd)(CO)3* → Ru(cyclo[CH2CHCHCHCHCH])(CO)3* + H*", "covered_by": "CO*, 12 in the cell, or 7.5 a nm²", "abbreviations": {"chd": "1,3-cyclohexadiene, C6H8"}, "face": "Ru(0001)", "about": "Part of a network of reactions for the thermal atomic layer deposition of Ru on itself. The slab was cut from the crystal at rev-vdW-DF2's lattice (a = 2.711, c = 4.276 Å), and is 6.4 Å thick, with its lowest 50% of atoms held. In rev-vdW-DF2's tests of this slab with Cl, CO and an adatom, a finer k-mesh than the energies' moved an energy of adsorption by up to 0.01 eV (0.5%), a wider cell (where the site was the same) by 0.01 eV (0.6%), and more held layers by 0.07 eV (3.3%), where the percentages are of those energies' mean size.", "method": "Plane-wave PAW DFT in our DFT code. rev-vdW-DF2 made the structures and vibrations, from starts that learned potentials proposed, and r²SCAN+rVV10, optB88-vdW and RPBE are single points on those structures. optB88-vdW is close kin to rev-vdW-DF2, so their agreement shows little. RPBE has no dispersion, so it binds large fragments too weakly, to the slab and to each other. A star marks what is adsorbed. Energies are electronic, with no zero-point energy unless they say so. PET-MAD ran with D3 dispersion. The slab is Ru100, with its lowest 50 atoms held, in a cell of 1.59 nm² by 25 Å, with a dipole correction. Its k-mesh is 2×2 shifted for structures and 3×3 shifted for energies, which are extrapolated from a Gaussian smearing of 0.2 eV. Each energy had a search for lower electronic states. rev-vdW-DF2's also tested for a magnet, and the other methods have spin only where it found one. In a bond or a structure the slab's atoms are marked (s) and the layer's (l), and z is from the slab's highest atom under the layer alone. Atoms count as bonded within 1.22 times the sum of their covalent radii plus 0.1 Å, and hollows of different stacking aren't told apart. Wavenumbers are with the slab held still, so by the reduced mass the stretch of a bond to one of its atoms is too low, by up to about half where that atom is much the lighter. The layer is held still too, so the stretch of a heavy atom's bond to one of its light atoms can be several times too low. The layer's copies are spectators, and whatever the equation names is added to them. Every structure has that same count, which stay whole on the slab but are arranged anew, and its energy is taken against the layer alone, as its own search arranged it, which needn't be the lowest way. What is added can squeeze the spectators into the rest of a small cell, which can cost more than on a wide face at this coverage. Only a metal atom that is added, bare or in a complex, may bond to spectators, and not if one of its ligands is their like. Any other bond to one counts as another species, and so as another step. Whether such a layer would form, or last at a process's temperature, isn't tested here. Each reactant and product is at its lowest found, in a cell of its own with the whole layer. But Ru(chd)(CO)3* was sought by landing the free molecule, so a lower form may lie behind a barrier. A path may pass through such a form, and the values still count from the given one.", "the_layer_alone_in_rev-vdW-DF2": {"copies_by_their_bonds": {"C to 1 Ru": 9, "C to 3 Ru": 3}}, "search": "The learned potential PET-MAD began 18 scans and 40 guesses with the bonds half made, tried tops in 64 further arrangements of the spectators, and refined the lowest. DFT tried 3 of its lowest paths, and a lower one may exist. Moves between sites, of the spectators too, are taken to be faster than the step.", "known_errors": ["Against 15 barriers of small molecules on Ru, Rh, Ir and NiAl, derived from measurements (three are those of functionals that match molecular beams, one of them RPBE), the mean absolute error was 0.41 eV (46% of the mean size) in rev-vdW-DF2, 0.50 (55%) in r²SCAN+rVV10, 0.35 (39%) in optB88-vdW and 0.16 (18%) in RPBE. On average rev-vdW-DF2 put the 7 from the gas 0.56 eV (77%) too low, the 5 splittings on the surface 0.29 eV (31%) too low and the 3 recombinations 0.28 eV (22%) too high. In rev-vdW-DF2, 29 differences between them of over 0.2 eV (0.87 on average) were 58% off, and 86% had the right sign. So rev-vdW-DF2 missed our pass mark (0.2 eV and 25%, with differences under 50% off and 85% right in sign). RPBE met it. Trends between faces are barely tested. No measured case had a halogen, a precursor or a large ligand, or was on Mo or a silicide.", "In all 26 whole reactions that were checked against tabulated enthalpies (of metal halides, carbonyls and RuO₄), all four methods put the way from the gaseous precursor to the film too far uphill, by a mean 1.6 to 1.9 eV a molecule (47% to 57% of the mean size). Their spread doesn't show this error, and how it's shared among the steps is unknown.", "That check is of clean faces. Among spectators only two values were checked, water's binding among O on Ru and CO's barrier to burning among O on Rh (with 0.44 of a layer, against the measured 0.5), and the mean absolute error was 0.18 eV (20% of the mean size) in rev-vdW-DF2, 0.33 (37%) in r²SCAN+rVV10, 0.18 (21%) in optB88-vdW and 0.27 (30%) in RPBE. These are too few for a pass.", "A lower arrangement may exist. A fragment that is no step's reactant has seldom had such a start.", "Of 161 random states and tops on covered faces, a search twice as long from another seed found one lower by over 0.1 eV for 29 (18%), by 1.12 eV at most, and only a higher one for 25. It found one for 1 of the 2 that had none.", "In 14 random cases with no spin in the narrower cells, VASP's r²SCAN+rVV10 gave the saddles' heights over their two ends within 0.008 eV of this program's on average (1.0% of their mean size), and 0.04 eV at worst."], "outcome": "The top is a saddle that was converged on DFT's forces, with a negative curvature along its mode. DFT relaxations from its two sides gave the structures before and after it. Those could stop at 0.05 eV/Å, so either may be a shelf and no true minimum.", "top_above_the_reactants_eV": {"covered": {"rev-vdW-DF2": 1.52, "r²SCAN+rVV10": 1.62, "optB88-vdW": 1.53, "RPBE": 2.04, "range": "0.52 eV, 31% of their mean size (0.10 eV without RPBE)"}, "clean": {"rev-vdW-DF2": 0.54, "r²SCAN+rVV10": 0.52, "optB88-vdW": 0.59, "RPBE": 0.92}}, "top_above_the_free_molecule_eV": {"covered": {"rev-vdW-DF2": -1.87, "r²SCAN+rVV10": -2.39, "optB88-vdW": -1.5, "RPBE": 2.62, "range": "5.01 eV, 239% of their mean size (0.89 eV without RPBE)", "signs": "differ, but only by RPBE's"}, "clean": {"rev-vdW-DF2": -3.19, "r²SCAN+rVV10": -3.87, "optB88-vdW": -2.85, "RPBE": -0.27}}, "top_above_the_products_eV": {"covered": {"rev-vdW-DF2": 1.33, "r²SCAN+rVV10": 1.44, "optB88-vdW": 1.34, "RPBE": 1.56, "range": "0.23 eV, 16% of their mean size (0.11 eV without RPBE)"}, "clean": {"rev-vdW-DF2": 0.87, "r²SCAN+rVV10": 0.91, "optB88-vdW": 0.87, "RPBE": 0.85}}, "reaction_energy_eV": {"covered": {"rev-vdW-DF2": 0.19, "r²SCAN+rVV10": 0.18, "optB88-vdW": 0.2, "RPBE": 0.48, "range": "0.30 eV, 114% of their mean size (0.02 eV without RPBE)", "signs": "agree"}, "clean": {"rev-vdW-DF2": -0.33, "r²SCAN+rVV10": -0.39, "optB88-vdW": -0.27, "RPBE": 0.07}}, "rise_of_the_top_from_the_clean_face_eV": {"rev-vdW-DF2": 1.32, "r²SCAN+rVV10": 1.48, "optB88-vdW": 1.35, "RPBE": 2.89, "range": "1.57 eV, 89% of their mean size (0.16 eV without RPBE)", "signs": "agree"}, "entrance": "PET-MAD pressed the molecule through the layer onto the slab and lifted it off in several ways, and DFT relaxed only the highest point of the lowest one or two, with the height of its centre held and springs that keep its bonds from stretching far, which can raise it. A point whose layer then moved by over 0.8 Å is passed over, so the easiest way in may be lower. It lay 5.6 Å from the slab, and at -0.23 eV against the free molecule in rev-vdW-DF2. So no clear barrier over the gas was seen, but the potential may hide one further in. The layer moved by up to 0.3 Å in that relaxation, so a point further in may lie higher.", "rates": {"about": "By transition-state theory, at kT/h over the highest in free energy of the top and the two sides, with no tunnelling, diffusion or count of equivalent paths. Where two fragments meet, a constant is per site, and is to be multiplied by both coverages. The adsorbate's atoms vibrate harmonically on a rigid slab, with imaginary modes and those under 50 cm⁻¹ raised to that, which understates the entropy of what is loosely bound. They leave out the layer's own vibrations and the entropy of its arrangements.", "°C": [200, 300, 400], "forward": {"rev-vdW-DF2_zero_point_change_to_the_top_eV": -0.17, "rev-vdW-DF2_prefactor_over_the_top_at_300_°C_per_s": "4.1e+13", "log10_rate_constant_per_s": {"rev-vdW-DF2": [-0.9, 1.7, 3.6], "r²SCAN+rVV10": [-1.9, 0.9, 2.9], "optB88-vdW": [-1.0, 1.6, 3.5], "RPBE": [-6.4, -2.8, -0.3], "range": [5.5, 4.5, 3.9], "range_without_RPBE": [1.0, 0.8, 0.7]}}, "backward": {"rev-vdW-DF2_zero_point_change_to_the_top_eV": -0.03, "rev-vdW-DF2_prefactor_over_the_top_at_300_°C_per_s": "6.2e+13", "log10_rate_constant_per_s": {"rev-vdW-DF2": [-0.2, 2.3, 4.1], "r²SCAN+rVV10": [-1.3, 1.4, 3.3], "optB88-vdW": [-0.2, 2.3, 4.0], "RPBE": [-2.6, 0.3, 2.4], "range": [2.4, 2.0, 1.7], "range_without_RPBE": [1.1, 0.9, 0.8]}}, "from_the_gas": {"about": "Of an ideal gas that is trapped at every collision, and then either leaves or takes this step, on 15 sites a nm². It assumes a free way to where the path begins, which may be a ready hole in the layer, so the real chance may be orders of magnitude lower.", "collisions_per_site_and_s_at_10_Pa": [5000.0, 4500.0, 4200.0], "log10_chance_per_collision_if_the_way_in_is_free": {"rev-vdW-DF2": [0.0, 0.0, 0.0], "r²SCAN+rVV10": [0.0, 0.0, 0.0], "optB88-vdW": [0.0, 0.0, 0.0], "RPBE": [-34.3, -29.6, -26.2], "range": [34.3, 29.6, 26.2], "range_without_RPBE": [0.0, 0.0, 0.0]}}}, "in_rev-vdW-DF2": {"apart": {"Ru(chd)(CO)3*": "Ru to 3 Ru; C to 3 Ru (×3); O to 1 Ru (×3)", "Ru(cyclo[CH2CHCHCHCHCH])(CO)3*": "Ru to 3 Ru; C to 3 Ru (×3); O to 1 Ru (×3)", "H*": "H to 3 Ru"}, "along_the_path": {"before": {"eV_against_the_top_on_the_structures_mesh": -0.01, "parting_C8–H9_Å": 1.28, "bonded": "Ru to 3 Ru; C to 1 Ru (×3); H to 1 Ru; C to 3 Ru; O to 1 Ru"}, "top": {"eV_against_the_top_on_the_structures_mesh": 0.0, "parting_C8–H9_Å": 1.43, "bonded": "Ru to 3 Ru; C to 1 Ru (×3); H to 1 Ru; C to 3 Ru; O to 1 Ru"}, "after": {"eV_against_the_top_on_the_structures_mesh": -0.39, "parting_C8–H9_Å": 2.31, "bonded": "Ru to 4 Ru; C to 1 Ru (×3); H to 3 Ru; C to 3 Ru; O to 1 Ru"}}, "at_the_top": {"bonds_to_the_slab_Å": {"Ru1–Ru(s)": [2.65, 2.83, 3.09], "C6–Ru(s)": [2.22], "C8–Ru(s)": [2.32], "H9–Ru(s)": [1.73], "C16–Ru(s)": [2.09, 2.1, 2.22], "O17–Ru(s)": [2.19], "C18–Ru(s)": [2.0]}, "own_bonds_Å": {"Ru1–C2": 2.18, "Ru1–C4": 2.32, "C2–C4": 1.41, "C4–C6": 1.47, "C6–C8": 1.46, "C8–C11": 1.52, "Ru1–C14": 2.2, "C2–C14": 1.43, "C11–C14": 1.51, "Ru1–C16": 2.17, "C16–O17": 1.25, "Ru1–C18": 2.01, "C18–O19": 1.21, "Ru1–C20": 1.88, "C20–O21": 1.15}, "bader_charge_e": -0.53, "bader_charges_e": {"Ru1": 0.64, "C2": -0.07, "C4": -0.08, "C6": -0.12, "C8": -0.07, "C11": 0.06, "C14": -0.09, "C16": 0.36, "O17": -1.03, "C18": 0.62, "O19": -1.09, "C20": 0.98, "O21": -1.06}, "work_function_eV": {"the_layer_alone": 6.45, "with_it": 5.71}, "wavenumbers_cm-1": "567i 59 73 80 98 115 121 142 151 175 199 217 231 288 297 345 348 370 378 385 393 427 465 474 484 491 530 536 556 590 616 801 842 855 870 911 927 948 967 995 1093 1116 1131 1157 1185 1265 1300 1346 1354 1403 1403 1421 1448 1595 1660 2018 2892 2966 3012 3046 3064 3076 3094", "to_the_nearest_spectators_Å": ["H7–O(l) 2.28", "H10–O(l) 2.54", "H10–O(l) 2.71"], "structure_Å": "Ru1 0.00 0.00 2.24; C2 0.36 -1.19 4.03; H3 -0.45 -1.17 4.76; C4 0.37 -2.16 3.00; H5 -0.45 -2.87 2.94; C6 1.62 -2.51 2.31; H7 1.76 -3.60 2.24; C8 2.83 -1.73 2.54; H9 3.34 -1.03 1.41; H10 3.73 -2.35 2.65; C11 2.78 -0.58 3.54; H12 3.34 0.30 3.18; H13 3.32 -0.92 4.44; C14 1.38 -0.19 3.94; H15 1.33 0.64 4.66; C16 -1.84 -0.72 1.36; O17 -2.75 -1.30 2.00; C18 1.09 1.60 1.72; O19 1.70 2.56 2.16; C20 -1.16 0.95 3.37; O21 -1.86 1.48 4.11; Ru(s) -0.56 -1.53 -0.08; Ru(s) -1.93 0.86 -0.03; Ru(s) 0.79 0.91 -0.13; Ru(s) 2.07 -1.55 0.36; Ru(s) -3.31 -1.50 -0.11; O(l) 3.33 -5.21 2.57; O(l) 5.76 -3.83 2.99; O(l) 5.93 -0.78 2.53"}}, "notes": ["Ru(cyclo[CH2CHCHCHCHCH])(CO)3* is bound differently on the clean face (Ru to 3 Ru; C to 1 Ru (×2); C to 3 Ru (×2); H to 1 Ru; O to 1 Ru (×2); C to 2 Ru), so the two faces' values are of unlike states.", "Some of the clean face's values are from a cell of another width.", "The two faces' tops are bound in unlike ways, so their difference includes a change of path.", "In RPBE the reactant lies above the free molecule at this structure, so barriers and rates from that state mean little there."], "doubts": ["Some of these results are doubtful; see the notes after them."], "notes_on_the_results": {"doubts": ["In rev-vdW-DF2 1 of 4 starts of Ru(cyclo[CH2CHCHCHCHCH])(CO)3* on the clean face didn't stay as they were. The lowest of those became Ru(cyclo[CH2CHCHCHCHCH])(CO)2* + CO*, 0.37 eV below the given state, which may be short-lived."]}, "run_times": ["a search for a fragment's layers with the learned potential PET-MAD (162 atoms): 6,387 s on 16 vCPUs (Intel Xeon).", "anneals by molecular dynamics, and relaxations with a learned potential, and not DFT (124 atoms): 108 s on one shared H100.", "relaxations with a learned potential, and not DFT (124 atoms): 2 s on one shared H100.", "rev-vdW-DF2 relaxation of a slab in our DFT code, 4 runs (124 atoms): 232 to 694 s each on 16 vCPUs (AMD EPYC).", "rev-vdW-DF2 single point on a slab in our DFT code, with a search for lower electronic states, 3 runs (124 to 145 atoms): 62 to 3,045 s each on 16 vCPUs (AMD EPYC, Intel Xeon).", "a search for a fragment's poses with the learned potential PET-MAD (121 atoms): 662 s on 16 vCPUs (AMD EPYC).", "a search for a step's saddles with the learned potential PET-MAD, 2 runs (121 to 145 atoms): 1,608 to 2,221 s each on 16 vCPUs (AMD EPYC).", "a search for a fragment's poses among spectators with the learned potential PET-MAD (145 atoms): 2,286 s on 16 vCPUs (Intel Xeon).", "rev-vdW-DF2 search for a saddle and its ends in our DFT code, with the learned potential PET-MAD choosing the steps (145 atoms): 3,309 s on 16 vCPUs (AMD EPYC).", "r²SCAN+rVV10 single point on a slab in our DFT code, with a search for lower electronic states, 2 runs (124 to 145 atoms): 342 to 454 s each on 16 vCPUs (AMD EPYC).", "optB88-vdW single point on a slab in our DFT code, with a search for lower electronic states, 2 runs (124 to 145 atoms): 107 to 167 s each on 16 vCPUs (AMD EPYC).", "RPBE single point on a slab in our DFT code, with a search for lower electronic states, 2 runs (124 to 145 atoms): 111 to 328 s each on 16 vCPUs (AMD EPYC, Intel Xeon).", "rev-vdW-DF2 force constants of an adsorbate by finite differences in our DFT code, 4 runs (145 atoms): 1,901 to 2,397 s each on 16 vCPUs (AMD EPYC, Intel Xeon)."]}